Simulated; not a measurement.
{"formula": "Sr2CaIr", "space_group": "Pnma", "property": "Bader charges", "method": {"name": "r²SCAN, with Bader's analysis of the density", "program": "our DFT code", "known_error": "In our tests on over 100 crystals, our DFT code's and VASP's mean charges of an element differed by 0.01 e in the median, and by about 0.3 e at most, in perchlorates, where our DFT code's match a calculation with all the electrons."}, "notes": ["A Bader charge is not an oxidation state: in a salt it's usually smaller, and in an alloy it also counts how the atoms share the space.", "Our own script averages the atoms' charges, and gives any maximum of the density on a bond between two like atoms of a non-metal or metalloid to those atoms.", "Electrons between the atoms, as in an electride, count as an atom's unless the density has a maximum there.", "The values leave out spin–orbit coupling."], "values": {"mean_charges_e": {"Sr": 1.08, "Ca": 0.86, "Ir": -3.03}, "mean_basin_volumes_Å3": {"Sr": 25.7, "Ca": 25.7, "Ir": 57.4}}, "structure": {"cell": {"a": 7.899, "b": 9.842, "c": 6.918}, "sites": [["Sr", "8d", 0.1646, 0.0697, 0.1722], ["Ca", "4c", 0.0558, 0.25, 0.6647], ["Ir", "4c", 0.3727, 0.25, 0.4798]], "relaxed_in": "r²SCAN", "starting_structure": "a calculated one from the Alexandria database"}, "ground_state": {"method": "r²SCAN", "program": "our DFT code", "energy_above_hull_meV_per_atom": 37, "magnetic_order": "none"}, "run_times": {"this_property": ["Our DFT code, r²SCAN single point with Bader charges (16 atoms, 160 k-points): 21 s on 16 vCPUs (AMD EPYC)."]}}